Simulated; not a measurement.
{"formula": "CuAuAl2Se4", "space_group": "I-42m", "property": "spin–orbit splittings at the band edges", "method": {"name": "r²SCAN with spin–orbit coupling", "program": "dft", "known_error": "In our tests on 11 semiconductors with no atom heavier than tellurium, r²SCAN's split-off energies were typically 5% under the measured ones (in Carrier and Wei, arXiv:cond-mat/0403409), while its gaps are usually too narrow, and its spin splittings have had only one test against measurement (Sakano et al., arXiv:1205.3005)."}, "notes": ["The bands, and so the gap, were made self-consistent with spin–orbit coupling, with no atom moved.", "The remaining notes are on the crystal's structure and ground state.", "r²SCAN puts Cu's and Ag's filled d levels too high, so such a compound's gap is typically 0.6 to 1.1 eV too narrow, and can close."], "caution": "Some of these results are doubtful; see the notes after them.", "values": {"r²SCAN_gap_without_the_coupling_eV": 0.72, "r²SCAN_gap_with_the_coupling_eV": 0.69, "valence_top_at": "Γ", "conduction_bottom_at": "Γ", "valence_spin_splitting_meV": 0, "valence_spin_splitting_coefficient_α_eV_Å": 0.08, "conduction_spin_splitting_meV": 0, "conduction_spin_splitting_coefficient_α_eV_Å": 0.27}, "structure": {"cell": {"a": 5.612, "c": 11.615}, "sites": [["Cu", "2a", 0, 0, 0], ["Au", "2b", 0, 0, 0.5], ["Al", "4d", 0, 0.5, 0.25], ["Se", "8i", 0.2354, 0.2354, 0.1308]], "relaxed_in": "r²SCAN", "starting_structure": "a calculated one from the Alexandria database"}, "ground_state": {"method": "r²SCAN", "program": "dft", "energy_above_hull_meV_per_atom": 83, "magnetic_order": "none"}, "notes_on_the_results": {"notes": ["r²SCAN's gap with the coupling, 0.69 eV, is well under HSE06's with spin–orbit coupling, 1.29, which can make the spin splittings many times too large.", "Without the coupling, neither edge is a threefold level that lies clear of the other bands, so no split-off energy is given.", "Spins at the valence edge: the band's two branches lie within 1 meV of each other. Near Γ they part by 2αk, with a linear coefficient α of 0.08 eV Å across [0 0 1] and next to nothing along it. The two branches carry next to no spin. What they have is about 1% of a full spin, and its share on one axis, 50%, doesn't count.", "Spins at the conduction edge: the band's two branches lie within 1 meV of each other. Near Γ they part by 2αk, with a linear coefficient α of 0.27 eV Å across [0 0 1] and next to nothing along it. The spins turn the opposite way to k as k goes round the point, in Dresselhaus's pattern. Their component along any one axis makes up at most 50% of their squared length, with each direction of k weighted by its splitting squared. Rashba's pattern makes up 0% of the spins' squared length, with the same weights."]}, "run_times": {"this_property": ["r²SCAN+SOC single point with band energies (8 atoms, 75 k-points, with a search for the band edges over many further k-points): 22 s on 16 vCPUs (AMD EPYC)."]}}